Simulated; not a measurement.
{"formula": "CdBiSb", "space_group": "P-1", "property": "Bader charges", "method": {"name": "r²SCAN+rVV10, with Bader's analysis of the density", "program": "our DFT code", "known_error": "In our tests on over 100 crystals, our DFT code's and VASP's mean charges of an element differed by 0.01 e in the median, and by about 0.3 e at most, in perchlorates, where our DFT code's match a calculation with all the electrons."}, "notes": ["A Bader charge is not an oxidation state: in a salt it's usually smaller, and in an alloy it also counts how the atoms share the space.", "Our own script averages the atoms' charges, and gives any maximum of the density on a bond between two like atoms of a non-metal or metalloid to those atoms.", "Electrons between the atoms, as in an electride, count as an atom's unless the density has a maximum there.", "The values leave out spin–orbit coupling."], "values": {"mean_charges_e": {"Cd": 0.17, "Bi": 0.11, "Sb": -0.28}, "mean_basin_volumes_Å3": {"Cd": 24.0, "Bi": 32.0, "Sb": 32.8}}, "structure": {"cell": {"a": 4.649, "b": 6.075, "c": 6.693, "alpha": 84.67, "beta": 71.41, "gamma": 83.23}, "sites": [["Cd", "2i", 0.0987, 0.2524, 0.4218], ["Bi", "2i", 0.4938, 0.7162, 0.243], ["Sb", "2i", 0.2974, 0.7923, 0.8542]], "relaxed_in": "r²SCAN+rVV10", "starting_structure": "a calculated one from the Alexandria database"}, "ground_state": {"method": "r²SCAN+rVV10", "program": "our DFT code", "energy_above_hull_meV_per_atom": 118, "magnetic_order": "none"}, "run_times": {"this_property": ["Our DFT code, r²SCAN+rVV10 single point with Bader charges (6 atoms, 540 k-points): 25 s on 16 vCPUs (Intel Xeon)."]}}